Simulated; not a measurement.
{"material": "Nb₄N₅ on c-BN(110)", "family": "contacts to nitride semiconductors", "design": {"semiconductor": "c-BN", "face": "(110)", "contact": "Nb4N5"}, "name": "Nb₄N₅ on c-BN(110)", "semiconductor": "c-BN", "semiconductor_face": "(110)", "contact": "Nb4N5", "contact_structure": "relaxed from COD 1539323", "contact_space_group": "I4/m", "spin": "none, so any magnetic order is left out", "terminating_element": null, "segregated_element": null, "method": "Periodic cells of alternating semiconductor and contact, each with two interfaces and its own orientation of the contact, which takes the strain. The learned potential PET-MAD chose each cell's endings and arrangement. Our DFT code then relaxed all but the semiconductor's middle in r²SCAN (PAW, 480 eV). A barrier joins r²SCAN's Fermi level to the bulk's HSE06 band edges through the electrostatic potential in that middle, with spin–orbit coupling in the valence edge. It and the interface energy are means of the cell's two interfaces. The interface energy is against the bulk semiconductor and the strained contact, whose strain energy is the learned potential's, at the chemical potentials given, which are in the middle of any range that is left free, and against the pure element for any added atoms. That with no reservoir has each cell at the potentials that favour it least, of those that the two crystals allow. A relaxation has settled once its forces are under 0.12 eV/Å and the next step promises under 0.03 eV, or once they are under 0.35 eV/Å and two steps have gained under 0.03 eV.", "check_against_measurements": {"summary": "This method failed its comparison with measurements on such contacts. Against published electron barriers of 13 contacts on GaN and AlN, it was 1.16 eV off (root mean square), though studies of n-type and p-type layers differ by more than that among themselves. Within one study, the difference between two contacts was 1.00 eV off, which is worse than the 0.42 eV of predicting none. AlGaN₂, BN, most compounds and interface energies are unchecked. That comparison came before the search was made to favour stoichiometric faces, and a rerun of most of its cases was still worse than predicting none. The calculated gaps of GaN and AlN are 3.15 and 5.61 eV, against a measured 3.43 (Liu et al., MRS Proceedings) and 6.02 (Physical Review B 82, 075208, 2010). So these values are this method's, and aren't known to be a real contact's.", "properties": {}}, "notes": ["every interface is clean and at 0 K; the search lets the outer 3 to 4 Å of each crystal mix, which for a reactive metal can take up most or all of the contact, as that may be only 11 Å thick", "the search is short and can miss the lowest arrangement, and the barriers have no image lowering or band bending", "the k-mesh is shifted to leave out the zone's centre, so states at a band's very edge aren't sampled; a negative barrier means that the Fermi level lies in the band, and its size is rough", "VASP supplied the band edges' small steps from the k-mesh to the true extrema, and the spin–orbit shift"], "electron_barrier_eV": 2.89, "hole_barrier_eV": 2.89, "hse06_band_gap_eV": 5.78, "interface_energy_J_per_m2": 3.76, "interface_energy_with_no_reservoir_J_per_m2": 3.76, "values_are": "means over the cells", "cells_without_a_result": 0, "barrier_standard_error_eV": 0.33, "barrier_standard_error_is": "from the difference between a cell's two interfaces", "chemical_potentials_against_the_elements_eV": {"B": -1.53, "N": -1.11, "Nb": -1.39}, "cells": [{"contact_face": "(101)", "contact_strains_percent": [5.0, -5.4], "area_angstrom2": 55.4, "formula": "B96N136Nb32", "electron_barrier_eV": 2.81, "hole_barrier_eV": 2.97, "interface_energy_J_per_m2": 3.5, "rough_electron_barriers_at_the_semiconductors_upper_and_lower_faces_from_the_field_in_its_middle_eV": [2.71, 2.92], "k_mesh": [4, 4, 1], "largest_force_eV_per_angstrom": 0.172, "relaxation_settled": true, "thickest_mixed_layer_angstrom": 0.0, "contact_atoms": 72, "contact_atoms_over_3.6_angstrom_from_the_semiconductors": 48, "structure_from_the_learned_potential": {"lattice_angstrom": [[0.0, 7.227, 0.0], [-7.665, 0.0, 0.0], [-3.177, -0.149, 35.954]], "species": ["N", "N", "Nb", "Nb", "N", "N", "Nb", "Nb", "N", "N", "Nb", "Nb", "N", "N", "Nb", "Nb", "N", "N", "N", "B", "N", "B", "N", "N", "N", "N", "B", "B", "B", "B", "B", "N", "B", "N", "N", "B", "N", "N", "B", "N", "B", "B", "N", "B", "N", "B", "N", "N", "N", "B", "N", "B", "B", "B", "B", "N", "B", "N", "N", "B", "N", "B", "B", "N", "B", "N", "N", "B", "B", "B", "N", "B", "N", "B", "N", "N", "B", "N", "N", "N", "N", "N", "N", "N", "B", "B", "B", "B", "B", "B", "N", "N", "N", "N", "N", "N", "B", "B", "B", "B", "B", "B", "N", "N", "N", "N", "N", "N", "B", "B", "B", "B", "B", "B", "N", "N", "N", "N", "N", "N", "B", "B", "B", "B", "B", "B", "N", "N", "N", "N", "N", "N", "B", "B", "B", "B", "B", "B", "N", "N", "N", "N", "N", "N", "B", "B", "B", "B", "B", "B", "B", "B", "B", "N", "B", "N", "N", "N", "N", "N", "B", "B", "N", "N", "N", "B", "B", "N", "B", "B", "B", "N", "N", "B", "B", "B", "B", "B", "N", "N", "N", "N", "N", "B", "B", "N", "B", "B", "N", "B", "N", "N", "B", "N", "B", "N", "B", "N", "B", "B", "B", "B", "N", "N", "N", "N", "N", "N", "B", "B", "N", "N", "Nb", "Nb", "N", "N", "Nb", "Nb", "N", "N", "Nb", "Nb", "N", "N", "Nb", "Nb", "N", "N", "N", "N", "Nb", "Nb", "N", "N", "Nb", "Nb", "N", "N", "Nb", "Nb", "N", "N", "Nb", "Nb", "N", "N", "N", "N", "Nb", "Nb", "N", "N", "Nb", "Nb", "N", "N", "Nb", "Nb", "N", "N", "Nb", "Nb", "N", "N"], "cartesian_positions_angstrom": [[-3.887, 7.163, -13.913], [-0.023, 3.592, -13.86], [-0.696, 1.498, -13.564], [-4.574, 5.045, -13.569], [-1.271, 6.619, -13.136], [-5.166, 3.011, -13.051], [-1.676, 4.417, -12.852], [-5.401, 0.887, -12.791], [-2.26, 2.309, -12.627], [-6.078, 5.892, -12.526], [-3.04, 6.93, -11.961], [-6.981, 3.335, -11.868], [-7.184, 1.355, -11.729], [-3.458, 5.023, -11.741], [-7.559, 6.587, -11.66], [-3.686, 2.993, -11.619], [-0.773, 4.717, -11.023], [-4.14, 1.038, -10.968], [-2.521, 6.272, -9.638], [-1.193, 5.394, -9.644], [-2.594, 2.616, -9.61], [-3.926, 1.726, -9.584], [-5.153, 2.698, -9.554], [-7.661, 2.64, -9.563], [-5.093, 6.222, -9.507], [-7.604, 6.317, -9.492], [-3.805, 5.576, -9.374], [-1.303, 1.981, -9.357], [-6.397, 1.974, -9.298], [-6.338, 5.591, -9.271], [-2.546, 7.191, -8.354], [-3.806, 4.479, -8.343], [-2.55, 3.582, -8.341], [-1.285, 0.874, -8.338], [-1.267, 4.478, -8.346], [-5.1, 3.611, -8.305], [-3.84, 0.847, -8.32], [-6.367, 0.882, -8.297], [-7.652, 0.008, -8.276], [-6.391, 4.484, -8.29], [-5.098, 7.199, -8.282], [-0.006, 3.61, -8.285], [-2.546, 6.313, -7.046], [-1.276, 5.407, -7.033], [-2.552, 2.705, -7.034], [-3.824, 1.789, -7.024], [-7.665, 6.319, -7.005], [-5.098, 2.708, -7.017], [-7.665, 2.702, -7.01], [-3.821, 5.417, -7.002], [-5.106, 6.312, -6.997], [-1.282, 1.811, -6.991], [-6.376, 1.815, -6.973], [-6.385, 5.42, -6.961], [-2.548, -0.01, -5.75], [-1.284, 4.499, -5.756], [-2.559, 3.604, -5.745], [-1.277, 0.897, -5.744], [-3.829, 4.507, -5.75], [-7.665, -0.004, -5.735], [-3.826, 0.885, -5.75], [-5.105, 3.609, -5.736], [-0.002, 3.609, -5.733], [-6.38, 0.892, -5.733], [-5.101, -0.007, -5.731], [-6.39, 4.504, -5.726], [-2.557, 6.314, -4.48], [-1.281, 5.415, -4.474], [-3.83, 5.416, -4.464], [-1.279, 1.811, -4.46], [-7.672, 6.319, -4.471], [-3.827, 1.8, -4.472], [-5.104, 2.702, -4.471], [-6.382, 1.809, -4.461], [-7.662, 2.704, -4.468], [-2.558, 2.704, -4.478], [-6.39, 5.423, -4.46], [-5.109, 6.316, -4.47], [-1.278, 4.517, -3.194], [-1.278, 0.903, -3.194], [-6.387, 4.517, -3.194], [-6.387, 0.903, -3.194], [-3.832, 4.517, -3.194], [-3.832, 0.903, -3.194], [0.0, 0.0, -3.194], [0.0, 3.613, -3.194], [-5.11, 0.0, -3.194], [-5.11, 3.613, -3.194], [-2.555, 0.0, -3.194], [-2.555, 3.613, -3.194], [0.0, 6.323, -1.916], [0.0, 2.71, -1.916], [-5.11, 6.323, -1.916], [-5.11, 2.71, -1.916], [-2.555, 6.323, -1.916], [-2.555, 2.71, -1.916], [-6.387, 1.807, -1.916], [-6.387, 5.42, -1.916], [-3.832, 1.807, -1.916], [-3.832, 5.42, -1.916], [-1.278, 1.807, -1.916], [-1.278, 5.42, -1.916], [-6.387, 0.903, -0.639], [-6.387, 4.517, -0.639], [-3.832, 0.903, -0.639], [-3.832, 4.517, -0.639], [-1.278, 0.903, -0.639], [-1.278, 4.517, -0.639], [-5.11, 3.613, -0.639], [-5.11, 7.227, -0.639], [-2.555, 3.613, -0.639], [-2.555, 7.227, -0.639], [0.0, 3.613, -0.639], [0.0, 7.227, -0.639], [-5.11, 2.71, 0.639], [-5.11, 6.323, 0.639], [-2.555, 2.71, 0.639], [-2.555, 6.323, 0.639], [-7.665, 2.71, 0.639], [-7.665, 6.323, 0.639], [-3.832, 5.42, 0.639], [-3.832, 1.807, 0.639], [-1.278, 5.42, 0.639], [-1.278, 1.807, 0.639], [-6.387, 5.42, 0.639], [-6.387, 1.807, 0.639], [-3.832, 4.517, 1.916], [-3.832, 0.903, 1.916], [-1.278, 4.517, 1.916], [-1.278, 0.903, 1.916], [-6.387, 4.517, 1.916], [-6.387, 0.903, 1.916], [-2.555, 0.0, 1.916], [-2.555, 3.613, 1.916], [0.0, 0.0, 1.916], [0.0, 3.613, 1.916], [-5.11, 0.0, 1.916], [-5.11, 3.613, 1.916], [-2.555, 6.323, 3.194], [-2.555, 2.71, 3.194], [0.0, 6.323, 3.194], [0.0, 2.71, 3.194], [-5.11, 6.323, 3.194], [-5.11, 2.71, 3.194], [-1.278, 1.807, 3.194], [-1.278, 5.42, 3.194], [-6.387, 1.807, 3.194], [-6.387, 5.42, 3.194], [-3.832, 1.807, 3.194], [-3.832, 5.42, 3.194], [-0.004, 3.611, 4.458], [-7.656, 0.002, 4.459], [-2.554, -0.006, 4.462], [-1.28, 4.512, 4.468], [-5.11, 3.613, 4.461], [-1.278, 0.896, 4.476], [-3.83, 0.895, 4.48], [-6.392, 4.51, 4.474], [-6.378, 0.9, 4.473], [-3.834, 4.507, 4.483], [-5.105, -0.007, 4.472], [-2.555, 3.609, 4.469], [0.006, 6.319, 5.728], [-7.666, 2.699, 5.734], [-2.555, 6.317, 5.743], [-1.275, 5.418, 5.728], [-1.277, 1.804, 5.738], [-5.104, 2.708, 5.75], [-6.382, 5.424, 5.731], [-6.379, 1.807, 5.736], [-3.827, 1.802, 5.752], [-2.55, 2.701, 5.758], [-5.106, 6.315, 5.761], [-3.83, 5.416, 5.754], [-0.002, 3.62, 6.966], [-7.651, 0.016, 6.964], [-5.096, 3.622, 6.991], [-2.555, 0.006, 6.979], [-1.273, 4.517, 6.993], [-6.382, 4.514, 7.005], [-1.275, 0.901, 7.02], [-6.379, 0.916, 7.02], [-3.824, 0.898, 7.04], [-2.55, 3.608, 7.04], [-5.103, 0.003, 7.039], [-3.83, 4.512, 7.051], [-6.353, 5.447, 8.261], [-1.252, 5.414, 8.272], [-7.645, 6.31, 8.274], [-1.294, 1.812, 8.296], [-0.01, 2.68, 8.305], [-2.555, 6.277, 8.307], [-6.396, 1.814, 8.311], [-5.094, 2.67, 8.339], [-3.808, 1.792, 8.34], [-5.103, 6.312, 8.348], [-3.838, 5.41, 8.353], [-2.533, 2.685, 8.356], [0.006, 3.806, 9.265], [-0.025, 0.15, 9.297], [-2.578, 0.109, 9.31], [-5.056, 3.757, 9.34], [-1.196, 4.537, 9.472], [-6.356, 4.447, 9.503], [-6.464, 0.896, 9.532], [-1.303, 0.781, 9.606], [-3.819, 0.83, 9.61], [-3.814, 4.448, 9.637], [-2.426, 3.685, 9.652], [-5.198, 0.033, 9.683], [-5.596, 6.667, 11.071], [-2.202, 3.13, 11.068], [-2.683, 1.182, 11.588], [-6.466, 4.841, 11.66], [-6.865, 2.815, 11.738], [-2.952, 6.341, 11.765], [-7.111, 0.852, 11.896], [-3.385, 4.461, 12.046], [-0.301, 5.52, 12.533], [-4.14, 1.879, 12.587], [-0.965, 3.291, 12.834], [-4.684, 7.019, 12.9], [-1.23, 1.177, 13.084], [-5.149, 4.806, 13.192], [-1.806, 6.355, 13.578], [-5.692, 2.666, 13.583], [-6.364, 0.589, 13.89], [-2.495, 4.241, 13.944], [-7.442, 3.297, 14.683], [-3.579, 6.883, 14.736], [-4.195, 4.784, 15.14], [-0.347, 1.19, 15.091], [-0.896, 6.288, 15.483], [-4.738, 2.654, 15.469], [-1.473, 3.97, 15.783], [-5.298, 0.383, 15.786], [-5.824, 5.606, 16.15], [-1.993, 1.988, 16.138], [-6.374, 3.633, 16.491], [-2.526, 0.042, 16.504], [-6.929, 1.338, 16.873], [-3.093, 4.94, 16.884], [-3.6, 2.791, 17.236], [-7.42, 6.414, 17.227], [-0.384, 4.305, 17.619], [-4.215, 0.674, 17.628], [-5.34, 3.367, 18.359], [-1.506, 6.96, 18.364], [-2.136, 4.85, 18.753], [-5.956, 1.247, 18.742], [-6.463, 6.323, 19.095], [-2.627, 2.697, 19.104], [-7.027, 3.997, 19.478], [-3.179, 0.4, 19.49], [-3.729, 5.653, 19.832], [-7.562, 2.043, 19.839], [-4.253, 3.653, 20.202], [-0.414, 0.069, 20.203], [-4.815, 1.383, 20.502], [-0.998, 4.982, 20.493], [-1.546, 2.852, 20.876], [-5.367, 6.48, 20.833], [-5.971, 4.389, 21.248], [-2.104, 0.758, 21.302]]}, "structure_relaxed_in_r2scan": {"lattice_angstrom": [[0.0, 7.227, 0.0], [-7.665, 0.0, 0.0], [-3.083, -0.257, 35.952]], "species": ["N", "N", "Nb", "Nb", "N", "N", "Nb", "Nb", "N", "N", "Nb", "Nb", "N", "N", "Nb", "Nb", "N", "N", "N", "B", "N", "B", "N", "N", "N", "N", "B", "B", "B", "B", "B", "N", "B", "N", "N", "B", "N", "N", "B", "N", "B", "B", "N", "B", "N", "B", "N", "N", "N", "B", "N", "B", "B", "B", "B", "N", "B", "N", "N", "B", "N", "B", "B", "N", "B", "N", "N", "B", "B", "B", "N", "B", "N", "B", "N", "N", "B", "N", "N", "N", "N", "N", "N", "N", "B", "B", "B", "B", "B", "B", "N", "N", "N", "N", "N", "N", "B", "B", "B", "B", "B", "B", "N", "N", "N", "N", "N", "N", "B", "B", "B", "B", "B", "B", "N", "N", "N", "N", "N", "N", "B", "B", "B", "B", "B", "B", "N", "N", "N", "N", "N", "N", "B", "B", "B", "B", "B", "B", "N", "N", "N", "N", "N", "N", "B", "B", "B", "B", "B", "B", "B", "B", "B", "N", "B", "N", "N", "N", "N", "N", "B", "B", "N", "N", "N", "B", "B", "N", "B", "B", "B", "N", "N", "B", "B", "B", "B", "B", "N", "N", "N", "N", "N", "B", "B", "N", "B", "B", "N", "B", "N", "N", "B", "N", "B", "N", "B", "N", "B", "B", "B", "B", "N", "N", "N", "N", "N", "N", "B", "B", "N", "N", "Nb", "Nb", "N", "N", "Nb", "Nb", "N", "N", "Nb", "Nb", "N", "N", "Nb", "Nb", "N", "N", "N", "N", "Nb", "Nb", "N", "N", "Nb", "Nb", "N", "N", "Nb", "Nb", "N", "N", "Nb", "Nb", "N", "N", "N", "N", "Nb", "Nb", "N", "N", "Nb", "Nb", "N", "N", "Nb", "Nb", "N", "N", "Nb", "Nb", "N", "N"], "cartesian_positions_angstrom": [[-3.907, 7.291, -13.93], [-0.089, 3.678, -13.896], [-0.824, 1.65, -13.489], [-4.639, 5.244, -13.455], [-1.286, 6.665, -13.143], [-5.165, 3.037, -13.062], [-1.785, 4.365, -12.764], [-5.492, 0.764, -12.71], [-2.377, 2.32, -12.51], [-6.183, 5.91, -12.444], [-3.072, 6.992, -11.952], [-7.03, 3.419, -11.876], [-7.275, 1.468, -11.69], [-3.563, 5.106, -11.546], [-7.67, 6.703, -11.619], [-3.846, 3.091, -11.535], [-0.856, 4.744, -11.007], [-4.218, 1.058, -10.957], [-2.508, 6.322, -9.62], [-1.21, 5.416, -9.638], [-2.597, 2.621, -9.604], [-3.937, 1.728, -9.579], [-5.153, 2.722, -9.549], [-7.665, 2.684, -9.526], [-5.111, 6.248, -9.516], [-7.62, 6.33, -9.484], [-3.803, 5.566, -9.538], [-1.301, 2.002, -9.361], [-6.406, 1.99, -9.332], [-6.35, 5.601, -9.293], [-2.546, 7.216, -8.364], [-3.815, 4.504, -8.362], [-2.565, 3.601, -8.358], [-1.282, 0.911, -8.321], [-1.281, 4.495, -8.331], [-5.099, 3.635, -8.322], [-3.847, 0.862, -8.309], [-6.379, 0.905, -8.304], [-7.667, 0.034, -8.297], [-6.392, 4.506, -8.286], [-5.1, 7.214, -8.316], [-0.014, 3.638, -8.295], [-2.553, 6.32, -7.041], [-1.286, 5.416, -7.046], [-2.558, 2.703, -7.03], [-3.832, 1.797, -7.035], [-7.668, 6.332, -7.011], [-5.106, 2.714, -7.019], [-7.666, 2.716, -7.0], [-3.824, 5.42, -7.037], [-5.11, 6.316, -7.004], [-1.282, 1.816, -6.997], [-6.383, 1.82, -6.994], [-6.389, 5.434, -6.982], [-2.558, -0.004, -5.76], [-1.28, 4.516, -5.753], [-2.556, 3.61, -5.757], [-1.28, 0.899, -5.743], [-3.83, 4.514, -5.756], [-7.666, 0.0, -5.744], [-3.834, 0.9, -5.75], [-5.103, 3.612, -5.747], [-0.005, 3.616, -5.736], [-6.383, 0.904, -5.741], [-5.104, -0.005, -5.743], [-6.388, 4.515, -5.735], [-2.554, 6.324, -4.474], [-1.28, 5.42, -4.474], [-3.83, 5.42, -4.474], [-1.28, 1.808, -4.468], [-7.668, 6.327, -4.468], [-3.829, 1.806, -4.473], [-5.107, 2.709, -4.468], [-6.386, 1.808, -4.466], [-7.666, 2.71, -4.463], [-2.555, 2.711, -4.471], [-6.389, 5.423, -4.464], [-5.109, 6.322, -4.465], [-1.278, 4.517, -3.194], [-1.278, 0.903, -3.194], [-6.387, 4.517, -3.194], [-6.387, 0.903, -3.194], [-3.832, 4.517, -3.194], [-3.832, 0.903, -3.194], [0.0, 0.0, -3.194], [0.0, 3.613, -3.194], [-5.11, 0.0, -3.194], [-5.11, 3.613, -3.194], [-2.555, 0.0, -3.194], [-2.555, 3.613, -3.194], [0.0, 6.323, -1.916], [0.0, 2.71, -1.916], [-5.11, 6.323, -1.916], [-5.11, 2.71, -1.916], [-2.555, 6.323, -1.916], [-2.555, 2.71, -1.916], [-6.387, 1.807, -1.916], [-6.387, 5.42, -1.916], [-3.832, 1.807, -1.916], [-3.832, 5.42, -1.916], [-1.278, 1.807, -1.916], [-1.278, 5.42, -1.916], [-6.387, 0.903, -0.639], [-6.387, 4.517, -0.639], [-3.832, 0.903, -0.639], [-3.832, 4.517, -0.639], [-1.278, 0.903, -0.639], [-1.278, 4.517, -0.639], [-5.11, 3.613, -0.639], [-5.11, 7.227, -0.639], [-2.555, 3.613, -0.639], [-2.555, 7.227, -0.639], [0.0, 3.613, -0.639], [0.0, 7.227, -0.639], [-5.11, 2.71, 0.639], [-5.11, 6.323, 0.639], [-2.555, 2.71, 0.639], [-2.555, 6.323, 0.639], [-7.665, 2.71, 0.639], [-7.665, 6.323, 0.639], [-3.832, 5.42, 0.639], [-3.832, 1.807, 0.639], [-1.278, 5.42, 0.639], [-1.278, 1.807, 0.639], [-6.387, 5.42, 0.639], [-6.387, 1.807, 0.639], [-3.832, 4.517, 1.916], [-3.832, 0.903, 1.916], [-1.278, 4.517, 1.916], [-1.278, 0.903, 1.916], [-6.387, 4.517, 1.916], [-6.387, 0.903, 1.916], [-2.555, 0.0, 1.916], [-2.555, 3.613, 1.916], [0.0, 0.0, 1.916], [0.0, 3.613, 1.916], [-5.11, 0.0, 1.916], [-5.11, 3.613, 1.916], [-2.555, 6.323, 3.194], [-2.555, 2.71, 3.194], [0.0, 6.323, 3.194], [0.0, 2.71, 3.194], [-5.11, 6.323, 3.194], [-5.11, 2.71, 3.194], [-1.278, 1.807, 3.194], [-1.278, 5.42, 3.194], [-6.387, 1.807, 3.194], [-6.387, 5.42, 3.194], [-3.832, 1.807, 3.194], [-3.832, 5.42, 3.194], [0.001, 3.614, 4.464], [-7.664, 0.002, 4.464], [-2.557, 0.002, 4.466], [-1.278, 4.515, 4.462], [-5.108, 3.614, 4.468], [-1.278, 0.905, 4.47], [-3.832, 0.904, 4.474], [-6.385, 4.518, 4.468], [-6.386, 0.904, 4.469], [-3.834, 4.517, 4.476], [-5.107, -0.0, 4.476], [-2.558, 3.613, 4.473], [0.0, 6.325, 5.736], [-7.665, 2.708, 5.742], [-2.559, 6.324, 5.744], [-1.283, 5.418, 5.732], [-1.283, 1.809, 5.746], [-5.108, 2.709, 5.749], [-6.383, 5.424, 5.742], [-6.382, 1.806, 5.746], [-3.83, 1.805, 5.757], [-2.556, 2.709, 5.756], [-5.108, 6.323, 5.761], [-3.835, 5.418, 5.761], [-0.011, 3.627, 6.986], [-7.655, 0.016, 6.986], [-5.105, 3.617, 7.004], [-2.567, 0.002, 7.001], [-1.28, 4.524, 6.99], [-6.387, 4.519, 7.011], [-1.279, 0.902, 7.021], [-6.384, 0.914, 7.017], [-3.831, 0.904, 7.035], [-2.554, 3.609, 7.05], [-5.106, 0.002, 7.059], [-3.837, 4.51, 7.046], [-6.364, 5.459, 8.298], [-1.265, 5.429, 8.291], [-7.659, 6.324, 8.276], [-1.303, 1.826, 8.321], [-0.012, 2.698, 8.302], [-2.572, 6.281, 8.303], [-6.407, 1.818, 8.331], [-5.101, 2.676, 8.326], [-3.814, 1.799, 8.369], [-5.116, 6.319, 8.356], [-3.851, 5.415, 8.376], [-2.539, 2.697, 8.345], [0.003, 3.806, 9.298], [-0.034, 0.164, 9.309], [-2.603, 0.098, 9.337], [-5.061, 3.757, 9.331], [-1.188, 4.554, 9.474], [-6.352, 4.453, 9.512], [-6.49, 0.909, 9.54], [-1.328, 0.798, 9.578], [-3.827, 0.853, 9.612], [-3.824, 4.437, 9.644], [-2.419, 3.694, 9.662], [-5.203, 0.073, 9.717], [-5.547, 6.758, 11.114], [-2.149, 3.173, 11.067], [-2.554, 1.198, 11.61], [-6.367, 4.844, 11.678], [-6.764, 2.812, 11.764], [-2.891, 6.372, 11.75], [-7.063, 0.881, 11.998], [-3.334, 4.503, 12.07], [-0.212, 5.628, 12.505], [-4.041, 1.982, 12.569], [-0.884, 3.523, 12.814], [-4.612, 7.16, 12.897], [-1.263, 1.294, 13.175], [-5.126, 4.871, 13.245], [-1.712, 6.309, 13.567], [-5.572, 2.658, 13.583], [-6.305, 0.633, 14.004], [-2.469, 4.275, 14.028], [-7.374, 3.316, 14.689], [-3.513, 6.923, 14.745], [-4.177, 4.867, 15.158], [-0.35, 1.259, 15.084], [-0.86, 6.324, 15.508], [-4.692, 2.699, 15.501], [-1.407, 4.027, 15.786], [-5.252, 0.431, 15.775], [-5.781, 5.625, 16.198], [-1.938, 2.014, 16.19], [-6.335, 3.63, 16.596], [-2.484, 0.051, 16.605], [-6.886, 1.378, 16.865], [-3.055, 4.992, 16.88], [-3.515, 2.791, 17.293], [-7.333, 6.41, 17.288], [-0.388, 4.308, 17.65], [-4.217, 0.687, 17.648], [-5.262, 3.359, 18.413], [-1.427, 6.976, 18.397], [-2.143, 4.872, 18.766], [-5.97, 1.263, 18.775], [-6.42, 6.285, 19.166], [-2.591, 2.682, 19.198], [-6.992, 4.017, 19.443], [-3.142, 0.412, 19.455], [-3.697, 5.658, 19.861], [-7.537, 2.029, 19.865], [-4.223, 3.637, 20.297], [-0.421, -0.016, 20.281], [-4.772, 1.358, 20.545], [-0.946, 4.977, 20.548], [-1.447, 2.795, 20.936], [-5.316, 6.411, 20.896], [-5.964, 4.351, 21.306], [-2.091, 0.746, 21.367]]}}, {"contact_face": "(101)", "contact_strains_percent": [5.4, -5.8], "area_angstrom2": 55.4, "formula": "B84N124Nb32", "electron_barrier_eV": 3.03, "hole_barrier_eV": 2.75, "interface_energy_J_per_m2": 4.0, "rough_electron_barriers_at_the_semiconductors_upper_and_lower_faces_from_the_field_in_its_middle_eV": [2.18, 3.87], "k_mesh": [6, 4, 1], "largest_force_eV_per_angstrom": 0.284, "relaxation_settled": true, "thickest_mixed_layer_angstrom": 0.0, "contact_atoms": 72, "contact_atoms_over_3.6_angstrom_from_the_semiconductors": 53, "structure_from_the_learned_potential": {"lattice_angstrom": [[-5.11, 0.0, 0.0], [-2.555, -10.84, 0.0], [-1.922, -3.005, 34.048]], "species": ["Nb", "Nb", "N", "N", "Nb", "Nb", "N", "N", "Nb", "Nb", "N", "N", "Nb", "Nb", "N", "N", "Nb", "N", "B", "B", "N", "N", "N", "N", "N", "N", "B", "B", "B", "B", "N", "B", "B", "B", "B", "N", "B", "B", "N", "N", "N", "N", "B", "B", "N", "N", "N", "N", "B", "N", "B", "N", "B", "B", "B", "B", "B", "B", "N", "N", "B", "B", "N", "N", "N", "N", "N", "N", "N", "N", "N", "N", "B", "B", "B", "B", "B", "B", "N", "N", "N", "N", "N", "N", "B", "B", "B", "B", "B", "B", "N", "N", "N", "N", "N", "N", "B", "B", "B", "B", "B", "B", "N", "N", "N", "N", "N", "N", "B", "B", "B", "B", "B", "B", "N", "N", "N", "N", "N", "N", "B", "B", "B", "B", "B", "B", "N", "N", "N", "N", "N", "N", "B", "B", "B", "B", "B", "B", "B", "B", "N", "N", "B", "N", "B", "N", "B", "B", "N", "N", "B", "B", "N", "N", "B", "N", "B", "B", "N", "N", "N", "B", "B", "N", "B", "N", "B", "B", "B", "N", "N", "N", "N", "B", "B", "B", "B", "B", "B", "N", "N", "N", "N", "N", "B", "N", "N", "Nb", "N", "N", "Nb", "N", "Nb", "N", "Nb", "Nb", "N", "N", "Nb", "Nb", "N", "N", "N", "N", "Nb", "Nb", "N", "N", "Nb", "Nb", "N", "N", "Nb", "Nb", "N", "N", "Nb", "Nb", "N", "N", "N", "N", "Nb", "Nb", "N", "N", "Nb", "Nb", "N", "N", "Nb", "Nb", "N", "N", "Nb", "Nb", "N", "N", "N", "N"], "cartesian_positions_angstrom": [[-5.496, -2.168, -13.104], [-6.811, -7.558, -12.94], [-1.142, -0.164, -12.704], [-2.407, -5.612, -12.552], [-3.047, -3.58, -12.327], [-4.386, -8.94, -12.257], [-3.775, -1.576, -11.86], [-5.052, -6.929, -11.725], [-5.594, -4.88, -11.769], [-7.02, -10.208, -11.589], [-1.345, -3.008, -11.247], [-2.633, -8.337, -11.146], [-1.885, -0.939, -11.085], [-3.417, -6.373, -10.864], [-5.234, -9.945, -10.532], [-3.976, -4.388, -10.521], [-4.798, -2.449, -10.241], [-0.186, -0.417, -9.907], [-5.188, -9.824, -9.057], [-2.647, -10.336, -8.743], [-3.907, -9.669, -8.38], [-6.451, -9.708, -8.372], [-3.816, -6.475, -8.409], [-6.388, -6.413, -8.338], [-1.225, -2.814, -8.362], [-3.829, -2.765, -8.286], [-2.522, -3.43, -8.079], [-2.538, -7.116, -8.055], [-5.12, -7.093, -8.069], [-5.099, -3.48, -7.997], [-2.548, -4.554, -7.084], [-6.405, -9.039, -7.038], [-3.866, -9.019, -7.047], [-3.819, -5.428, -7.044], [-6.386, -5.437, -7.036], [-5.095, -4.584, -7.045], [-3.826, -1.682, -7.027], [-1.274, -1.685, -7.026], [-5.113, -0.904, -7.014], [-5.132, -8.114, -6.988], [-2.568, -8.128, -6.984], [-2.548, -0.96, -6.963], [-5.111, -10.853, -5.798], [-2.56, -10.838, -5.792], [-6.392, -9.94, -5.763], [-3.843, -9.931, -5.771], [-3.832, -6.313, -5.756], [-6.393, -6.312, -5.736], [-2.559, -7.226, -5.698], [-1.268, -2.734, -5.726], [-5.118, -7.216, -5.705], [-3.834, -2.735, -5.72], [-2.551, -3.583, -5.695], [-5.104, -3.592, -5.671], [-6.385, -9.049, -4.482], [-3.837, -9.046, -4.483], [-1.277, -1.789, -4.456], [-3.829, -1.791, -4.462], [-5.114, -8.126, -4.47], [-2.555, -8.136, -4.462], [-3.826, -5.414, -4.457], [-1.279, -5.412, -4.452], [-2.554, -4.516, -4.47], [-5.11, -0.895, -4.468], [-2.555, -0.895, -4.458], [-5.106, -4.527, -4.457], [-1.278, -2.71, -3.194], [-3.832, -9.936, -3.194], [-3.832, -2.71, -3.194], [-6.387, -9.936, -3.194], [-6.387, -6.323, -3.194], [-3.832, -6.323, -3.194], [0.0, 0.0, -3.194], [-2.555, -7.227, -3.194], [-2.555, 0.0, -3.194], [-5.11, -7.227, -3.194], [-5.11, -3.613, -3.194], [-2.555, -3.613, -3.194], [-5.11, -0.903, -1.916], [-2.555, -8.13, -1.916], [-2.555, -0.903, -1.916], [-5.11, -8.13, -1.916], [-5.11, -4.517, -1.916], [-2.555, -4.517, -1.916], [-6.387, -9.033, -1.916], [-1.278, -5.42, -1.916], [-3.832, -9.033, -1.916], [-3.832, -5.42, -1.916], [-3.832, -1.807, -1.916], [-1.278, -1.807, -1.916], [-6.387, -9.936, -0.639], [-6.387, -6.323, -0.639], [-3.832, -9.936, -0.639], [-3.832, -6.323, -0.639], [-3.832, -2.71, -0.639], [-1.278, -2.71, -0.639], [-5.11, -7.227, -0.639], [-5.11, -3.613, -0.639], [-2.555, -7.227, -0.639], [-2.555, -3.613, -0.639], [-2.555, 0.0, -0.639], [0.0, 0.0, -0.639], [-5.11, -8.13, 0.639], [-5.11, -4.517, 0.639], [-2.555, -8.13, 0.639], [-2.555, -4.517, 0.639], [-2.555, -0.903, 0.639], [-5.11, -0.903, 0.639], [-3.832, -5.42, 0.639], [-3.832, -1.807, 0.639], [-1.278, -5.42, 0.639], [-1.278, -1.807, 0.639], [-3.832, -9.033, 0.639], [-6.387, -9.033, 0.639], [-3.832, -6.323, 1.916], [-3.832, -2.71, 1.916], [-6.387, -6.323, 1.916], [-1.278, -2.71, 1.916], [-3.832, -9.936, 1.916], [-6.387, -9.936, 1.916], [-2.555, -3.613, 1.916], [-2.555, 0.0, 1.916], [-5.11, -3.613, 1.916], [0.0, 0.0, 1.916], [-2.555, -7.227, 1.916], [-5.11, -7.227, 1.916], [-2.555, -4.517, 3.194], [-2.555, -0.903, 3.194], [-5.11, -4.517, 3.194], [-5.11, -0.903, 3.194], [-2.555, -8.13, 3.194], [-5.11, -8.13, 3.194], [-1.278, -1.807, 3.194], [-3.832, -9.033, 3.194], [-3.832, -1.807, 3.194], [-6.387, -9.033, 3.194], [-1.278, -5.42, 3.194], [-3.832, -5.42, 3.194], [-5.111, -7.228, 4.456], [-2.553, -7.226, 4.457], [-6.388, -6.326, 4.465], [-3.833, -6.331, 4.464], [-2.559, -3.61, 4.462], [-3.838, -2.707, 4.473], [-5.114, -3.613, 4.458], [-3.836, -9.94, 4.475], [-2.562, -10.846, 4.467], [-5.109, -10.847, 4.47], [-1.281, -2.71, 4.474], [-6.392, -9.946, 4.475], [-1.282, -5.415, 5.704], [-3.83, -5.422, 5.7], [-2.562, -4.524, 5.735], [-5.118, -8.137, 5.74], [-3.839, -9.033, 5.718], [-5.108, -4.528, 5.729], [-3.84, -1.801, 5.723], [-6.39, -9.038, 5.714], [-2.557, -8.144, 5.748], [-2.558, -0.907, 5.756], [-5.12, -0.902, 5.762], [-1.283, -1.82, 5.756], [-5.116, -7.226, 7.016], [-6.4, -6.367, 7.03], [-2.549, -3.628, 7.038], [-3.833, -6.372, 7.034], [-2.56, -7.234, 7.026], [-5.121, -3.628, 7.032], [-5.112, -10.852, 7.046], [-3.833, -2.741, 7.056], [-1.284, -2.756, 7.046], [-6.396, -9.955, 7.066], [-3.841, -9.958, 7.077], [-2.568, -10.86, 7.078], [-1.284, -5.259, 8.044], [-3.843, -5.259, 8.041], [-3.861, -1.631, 8.068], [-6.381, -8.853, 8.077], [-3.834, -8.841, 8.087], [-5.118, -4.614, 8.239], [-2.565, -4.611, 8.276], [-5.112, -8.142, 8.302], [-2.568, -0.943, 8.283], [-5.12, -0.973, 8.303], [-1.278, -1.861, 8.334], [-2.548, -8.188, 8.369], [-1.371, -2.48, 9.756], [-2.093, -0.522, 10.394], [-5.451, -9.452, 10.566], [-4.043, -3.877, 10.678], [-6.096, -7.512, 11.001], [-1.435, -5.499, 10.958], [-4.894, -2.034, 11.062], [-2.946, -10.842, 11.23], [-2.169, -3.746, 11.136], [-3.768, -8.989, 11.761], [-4.387, -6.969, 11.844], [-3.012, -1.417, 11.906], [-4.811, -4.952, 12.165], [-6.396, -10.277, 12.308], [-7.013, -8.151, 12.645], [-5.738, -2.955, 12.583], [-3.197, -4.19, 13.296], [-4.576, -9.641, 13.435], [-3.871, -2.131, 13.77], [-5.172, -7.519, 13.855], [-5.81, -5.519, 14.095], [-4.591, -0.128, 14.203], [-1.562, -3.535, 14.434], [-2.795, -8.92, 14.471], [-3.422, -6.974, 14.862], [-2.149, -1.574, 14.837], [-4.016, -5.015, 15.212], [-5.313, -10.463, 15.281], [-4.806, -2.988, 15.497], [-6.103, -8.409, 15.575], [-1.678, -6.38, 15.889], [-0.426, -0.998, 15.892], [-2.288, -4.294, 16.28], [-3.573, -9.747, 16.322], [-5.026, -5.693, 16.992], [-3.75, -0.297, 17.027], [-5.609, -3.595, 17.38], [-6.911, -9.053, 17.435], [-2.498, -7.03, 17.78], [-1.203, -1.604, 17.815], [-3.295, -4.964, 18.027], [-4.57, -10.415, 18.094], [-5.181, -8.461, 18.461], [-3.885, -3.026, 18.452], [-5.775, -6.496, 18.84], [-4.492, -1.085, 18.896], [-1.462, -4.453, 19.112], [-2.752, -9.902, 19.186], [-3.468, -7.914, 19.497], [-2.152, -2.45, 19.574], [-4.036, -5.805, 19.887], [-2.771, -0.347, 19.983], [-6.734, -7.258, 20.595], [-5.475, -1.766, 20.653]]}, "structure_relaxed_in_r2scan": {"lattice_angstrom": [[-5.11, 0.0, 0.0], [-2.555, -10.84, 0.0], [-2.059, -3.199, 34.186]], "species": ["Nb", "Nb", "N", "N", "Nb", "Nb", "N", "N", "Nb", "Nb", "N", "N", "Nb", "Nb", "N", "N", "Nb", "N", "B", "B", "N", "N", "N", "N", "N", "N", "B", "B", "B", "B", "N", "B", "B", "B", "B", "N", "B", "B", "N", "N", "N", "N", "B", "B", "N", "N", "N", "N", "B", "N", "B", "N", "B", "B", "B", "B", "B", "B", "N", "N", "B", "B", "N", "N", "N", "N", "N", "N", "N", "N", "N", "N", "B", "B", "B", "B", "B", "B", "N", "N", "N", "N", "N", "N", "B", "B", "B", "B", "B", "B", "N", "N", "N", "N", "N", "N", "B", "B", "B", "B", "B", "B", "N", "N", "N", "N", "N", "N", "B", "B", "B", "B", "B", "B", "N", "N", "N", "N", "N", "N", "B", "B", "B", "B", "B", "B", "N", "N", "N", "N", "N", "N", "B", "B", "B", "B", "B", "B", "B", "B", "N", "N", "B", "N", "B", "N", "B", "B", "N", "N", "B", "B", "N", "N", "B", "N", "B", "B", "N", "N", "N", "B", "B", "N", "B", "N", "B", "B", "B", "N", "N", "N", "N", "B", "B", "B", "B", "B", "B", "N", "N", "N", "N", "N", "B", "N", "N", "Nb", "N", "N", "Nb", "N", "Nb", "N", "Nb", "Nb", "N", "N", "Nb", "Nb", "N", "N", "N", "N", "Nb", "Nb", "N", "N", "Nb", "Nb", "N", "N", "Nb", "Nb", "N", "N", "Nb", "Nb", "N", "N", "N", "N", "Nb", "Nb", "N", "N", "Nb", "Nb", "N", "N", "Nb", "Nb", "N", "N", "Nb", "Nb", "N", "N", "N", "N"], "cartesian_positions_angstrom": [[-5.538, -1.952, -13.111], [-6.811, -7.436, -12.986], [-1.096, 0.054, -12.796], [-2.412, -5.446, -12.486], [-2.873, -3.371, -12.511], [-4.414, -8.771, -12.274], [-3.793, -1.489, -11.92], [-5.08, -6.749, -11.805], [-5.581, -4.671, -11.941], [-7.018, -9.975, -11.671], [-1.332, -2.882, -11.27], [-2.627, -8.174, -11.109], [-1.924, -0.836, -11.204], [-3.423, -6.322, -10.915], [-5.238, -9.816, -10.588], [-3.993, -4.211, -10.671], [-4.838, -2.36, -10.255], [-0.203, -0.33, -9.992], [-5.182, -9.757, -9.101], [-2.649, -10.224, -8.862], [-3.904, -9.626, -8.428], [-6.45, -9.671, -8.429], [-3.821, -6.429, -8.408], [-6.393, -6.386, -8.331], [-1.201, -2.871, -8.448], [-3.818, -2.777, -8.32], [-2.508, -3.433, -8.119], [-2.543, -7.092, -8.066], [-5.124, -7.069, -8.077], [-5.084, -3.482, -8.009], [-2.542, -4.517, -7.069], [-6.41, -9.014, -7.071], [-3.866, -8.995, -7.069], [-3.811, -5.4, -7.05], [-6.386, -5.41, -7.055], [-5.09, -4.558, -7.029], [-3.82, -1.684, -7.029], [-1.268, -1.654, -6.976], [-5.105, -0.913, -7.004], [-5.13, -8.088, -6.996], [-2.569, -8.101, -6.993], [-2.544, -0.943, -6.991], [-5.11, -10.835, -5.819], [-2.555, -10.824, -5.811], [-6.389, -9.916, -5.779], [-3.839, -9.914, -5.78], [-3.828, -6.295, -5.75], [-6.394, -6.292, -5.738], [-2.557, -7.208, -5.718], [-1.27, -2.722, -5.741], [-5.12, -7.2, -5.721], [-3.836, -2.723, -5.724], [-2.556, -3.574, -5.708], [-5.104, -3.584, -5.687], [-6.389, -9.038, -4.489], [-3.836, -9.039, -4.49], [-1.276, -1.784, -4.467], [-3.831, -1.784, -4.468], [-5.111, -8.117, -4.475], [-2.558, -8.121, -4.473], [-3.831, -5.407, -4.461], [-1.28, -5.41, -4.46], [-2.554, -4.516, -4.469], [-5.112, -0.889, -4.468], [-2.553, -0.891, -4.464], [-5.11, -4.52, -4.46], [-1.278, -2.71, -3.194], [-3.832, -9.936, -3.194], [-3.832, -2.71, -3.194], [-6.387, -9.936, -3.194], [-6.387, -6.323, -3.194], [-3.832, -6.323, -3.194], [0.0, 0.0, -3.194], [-2.555, -7.227, -3.194], [-2.555, 0.0, -3.194], [-5.11, -7.227, -3.194], [-5.11, -3.613, -3.194], [-2.555, -3.613, -3.194], [-5.11, -0.903, -1.916], [-2.555, -8.13, -1.916], [-2.555, -0.903, -1.916], [-5.11, -8.13, -1.916], [-5.11, -4.517, -1.916], [-2.555, -4.517, -1.916], [-6.387, -9.033, -1.916], [-1.278, -5.42, -1.916], [-3.832, -9.033, -1.916], [-3.832, -5.42, -1.916], [-3.832, -1.807, -1.916], [-1.278, -1.807, -1.916], [-6.387, -9.936, -0.639], [-6.387, -6.323, -0.639], [-3.832, -9.936, -0.639], [-3.832, -6.323, -0.639], [-3.832, -2.71, -0.639], [-1.278, -2.71, -0.639], [-5.11, -7.227, -0.639], [-5.11, -3.613, -0.639], [-2.555, -7.227, -0.639], [-2.555, -3.613, -0.639], [-2.555, 0.0, -0.639], [0.0, 0.0, -0.639], [-5.11, -8.13, 0.639], [-5.11, -4.517, 0.639], [-2.555, -8.13, 0.639], [-2.555, -4.517, 0.639], [-2.555, -0.903, 0.639], [-5.11, -0.903, 0.639], [-3.832, -5.42, 0.639], [-3.832, -1.807, 0.639], [-1.278, -5.42, 0.639], [-1.278, -1.807, 0.639], [-3.832, -9.033, 0.639], [-6.387, -9.033, 0.639], [-3.832, -6.323, 1.916], [-3.832, -2.71, 1.916], [-6.387, -6.323, 1.916], [-1.278, -2.71, 1.916], [-3.832, -9.936, 1.916], [-6.387, -9.936, 1.916], [-2.555, -3.613, 1.916], [-2.555, 0.0, 1.916], [-5.11, -3.613, 1.916], [0.0, 0.0, 1.916], [-2.555, -7.227, 1.916], [-5.11, -7.227, 1.916], [-2.555, -4.517, 3.194], [-2.555, -0.903, 3.194], [-5.11, -4.517, 3.194], [-5.11, -0.903, 3.194], [-2.555, -8.13, 3.194], [-5.11, -8.13, 3.194], [-1.278, -1.807, 3.194], [-3.832, -9.033, 3.194], [-3.832, -1.807, 3.194], [-6.387, -9.033, 3.194], [-1.278, -5.42, 3.194], [-3.832, -5.42, 3.194], [-5.11, -7.232, 4.462], [-2.554, -7.228, 4.464], [-6.387, -6.329, 4.471], [-3.833, -6.331, 4.469], [-2.552, -3.61, 4.465], [-3.832, -2.705, 4.476], [-5.112, -3.61, 4.464], [-3.831, -9.938, 4.483], [-2.556, -10.845, 4.477], [-5.107, -10.846, 4.474], [-1.277, -2.705, 4.48], [-6.387, -9.94, 4.483], [-1.278, -5.409, 5.714], [-3.831, -5.411, 5.711], [-2.558, -4.517, 5.729], [-5.108, -8.134, 5.741], [-3.828, -9.028, 5.734], [-5.108, -4.516, 5.727], [-3.833, -1.796, 5.736], [-6.387, -9.031, 5.736], [-2.552, -8.133, 5.755], [-2.552, -0.895, 5.76], [-5.109, -0.898, 5.768], [-1.276, -1.811, 5.772], [-5.104, -7.215, 7.036], [-6.388, -6.354, 7.033], [-2.549, -3.615, 7.057], [-3.826, -6.354, 7.032], [-2.549, -7.216, 7.054], [-5.123, -3.611, 7.059], [-5.104, -10.828, 7.067], [-3.832, -2.731, 7.046], [-1.286, -2.741, 7.046], [-6.384, -9.943, 7.071], [-3.823, -9.945, 7.084], [-2.552, -10.849, 7.106], [-1.276, -5.249, 8.06], [-3.838, -5.247, 8.05], [-3.846, -1.638, 8.065], [-6.364, -8.86, 8.118], [-3.824, -8.83, 8.104], [-5.112, -4.597, 8.238], [-2.561, -4.6, 8.256], [-5.098, -8.136, 8.287], [-2.575, -0.93, 8.276], [-5.1, -0.991, 8.332], [-1.297, -1.85, 8.352], [-2.533, -8.178, 8.364], [-1.462, -2.461, 9.752], [-2.23, -0.471, 10.433], [-5.621, -9.415, 10.53], [-4.09, -3.822, 10.686], [-6.257, -7.523, 10.984], [-1.51, -5.468, 10.979], [-4.922, -2.07, 10.965], [-3.046, -10.843, 11.222], [-2.212, -3.712, 11.154], [-3.871, -8.944, 11.75], [-4.527, -6.945, 11.872], [-3.071, -1.394, 11.967], [-4.864, -4.97, 12.342], [-6.521, -10.291, 12.332], [-7.126, -8.19, 12.698], [-5.816, -2.948, 12.603], [-3.293, -4.213, 13.308], [-4.708, -9.604, 13.433], [-4.039, -2.066, 13.677], [-5.286, -7.493, 13.851], [-5.961, -5.484, 14.099], [-4.748, -0.129, 14.211], [-1.72, -3.46, 14.492], [-2.902, -8.877, 14.493], [-3.539, -6.964, 14.866], [-2.248, -1.532, 14.887], [-4.153, -5.029, 15.234], [-5.42, -10.5, 15.27], [-4.914, -3.003, 15.484], [-6.23, -8.462, 15.608], [-1.76, -6.414, 15.838], [-0.445, -1.034, 16.011], [-2.376, -4.296, 16.304], [-3.698, -9.768, 16.36], [-5.145, -5.672, 17.019], [-3.879, -0.266, 17.088], [-5.697, -3.543, 17.417], [-7.093, -8.996, 17.526], [-2.623, -6.964, 17.72], [-1.366, -1.576, 17.855], [-3.373, -4.924, 18.063], [-4.701, -10.38, 18.151], [-5.304, -8.475, 18.491], [-3.989, -3.017, 18.485], [-5.918, -6.551, 18.797], [-4.677, -1.116, 19.007], [-1.561, -4.488, 19.162], [-2.885, -9.951, 19.278], [-3.508, -7.923, 19.481], [-2.24, -2.523, 19.547], [-4.177, -5.785, 19.869], [-2.896, -0.416, 20.066], [-6.799, -7.162, 20.612], [-5.613, -1.84, 20.704]]}}, {"contact_face": "(130)", "contact_strains_percent": [4.8, -5.4], "area_angstrom2": 46.2, "formula": "B80N110Nb24", "electron_barrier_eV": 2.84, "hole_barrier_eV": 2.94, "interface_energy_J_per_m2": 3.79, "rough_electron_barriers_at_the_semiconductors_upper_and_lower_faces_from_the_field_in_its_middle_eV": [3.34, 2.34], "k_mesh": [6, 4, 1], "largest_force_eV_per_angstrom": 0.286, "relaxation_settled": true, "thickest_mixed_layer_angstrom": 0.0, "contact_atoms": 54, "contact_atoms_over_3.6_angstrom_from_the_semiconductors": 36, "structure_from_the_learned_potential": {"lattice_angstrom": [[2.555, 3.613, 0.0], [-7.665, 7.227, 0.0], [2.925, -3.376, 34.507]], "species": ["N", "N", "N", "Nb", "N", "Nb", "Nb", "Nb", "N", "N", "Nb", "Nb", "N", "Nb", "N", "N", "Nb", "N", "B", "N", "N", "N", "N", "N", "B", "B", "B", "B", "N", "B", "N", "N", "B", "N", "B", "B", "B", "N", "B", "N", "N", "N", "N", "N", "B", "B", "B", "B", "N", "B", "B", "N", "N", "B", "B", "N", "B", "N", "B", "N", "B", "N", "N", "N", "N", "B", "B", "B", "N", "N", "N", "N", "N", "B", "B", "B", "B", "B", "N", "N", "N", "N", "N", "B", "B", "B", "B", "B", "N", "N", "N", "N", "N", "B", "B", "B", "B", "B", "N", "N", "N", "N", "N", "B", "B", "B", "B", "B", "N", "N", "N", "N", "N", "B", "B", "B", "B", "B", "N", "N", "N", "N", "N", "B", "B", "B", "B", "B", "N", "B", "N", "B", "N", "B", "N", "N", "B", "B", "B", "N", "N", "B", "N", "B", "N", "N", "B", "B", "B", "N", "N", "B", "B", "N", "N", "N", "B", "B", "B", "N", "B", "N", "B", "N", "B", "N", "N", "B", "B", "B", "B", "N", "N", "N", "N", "N", "B", "B", "N", "N", "Nb", "N", "Nb", "Nb", "Nb", "N", "N", "N", "Nb", "Nb", "Nb", "Nb", "N", "N", "N", "N", "Nb", "Nb", "N", "N", "N", "N", "N", "Nb", "Nb", "Nb", "Nb", "N", "N", "N", "N", "N", "Nb", "Nb"], "cartesian_positions_angstrom": [[-3.994, 8.428, -14.198], [-7.194, 7.635, -14.033], [0.076, 3.317, -14.043], [-5.225, 6.624, -14.134], [-0.288, 6.249, -14.027], [-2.214, 7.312, -14.076], [-5.906, 9.438, -14.066], [-1.602, 4.477, -14.039], [-3.456, 5.524, -13.97], [-5.29, 6.629, -12.077], [-7.131, 7.435, -12.028], [-0.36, 6.288, -11.965], [-5.896, 9.344, -12.01], [0.064, 3.291, -11.936], [-2.079, 7.431, -11.964], [-1.725, 4.552, -11.824], [-3.48, 5.926, -11.91], [-1.209, 1.342, -11.25], [-1.268, 1.839, -9.72], [0.041, 2.703, -9.638], [-2.631, 2.64, -9.624], [-5.056, 9.913, -9.582], [-5.1, 6.225, -9.483], [-2.617, 6.196, -9.545], [1.318, 2.013, -9.375], [-1.321, 5.542, -9.333], [-3.822, 9.201, -9.298], [-3.868, 5.52, -9.244], [1.283, 4.51, -8.383], [0.018, 3.606, -8.352], [-6.376, 8.14, -8.332], [-1.297, 4.452, -8.337], [-2.568, 3.555, -8.335], [-3.846, 8.086, -8.31], [0.001, 0.03, -8.309], [-5.118, 7.224, -8.286], [-2.586, 7.192, -8.285], [-3.853, 4.42, -8.277], [-1.273, 1.793, -7.06], [0.0, 2.705, -7.047], [-2.562, 2.676, -7.041], [-5.111, 9.947, -7.011], [-5.12, 6.312, -6.997], [-2.576, 6.288, -7.002], [1.276, 1.823, -6.992], [-1.286, 5.394, -6.991], [-3.842, 9.034, -6.974], [-3.852, 5.394, -6.962], [1.274, 4.507, -5.776], [-0.004, 3.607, -5.754], [0.001, 0.01, -5.728], [-6.383, 8.131, -5.749], [-3.829, 8.127, -5.732], [-2.558, 3.592, -5.74], [-5.11, 7.228, -5.728], [-1.288, 4.498, -5.75], [-2.56, 7.212, -5.72], [-3.841, 4.495, -5.732], [-1.274, 1.802, -4.479], [0.002, 2.714, -4.476], [1.277, 1.81, -4.465], [-5.108, 9.938, -4.462], [-2.558, 2.7, -4.472], [-2.557, 6.316, -4.464], [-5.1, 6.328, -4.465], [-1.279, 5.412, -4.461], [-3.83, 5.413, -4.449], [-3.825, 9.042, -4.448], [-3.832, 8.13, -3.194], [-1.278, 4.517, -3.194], [-3.832, 4.517, -3.194], [-6.387, 8.13, -3.194], [1.278, 4.517, -3.194], [-5.11, 7.227, -3.194], [-2.555, 3.613, -3.194], [-2.555, 7.227, -3.194], [-7.665, 7.227, -3.194], [0.0, 3.613, -3.194], [-5.11, 6.323, -1.916], [-2.555, 2.71, -1.916], [-2.555, 6.323, -1.916], [-5.11, 9.936, -1.916], [0.0, 2.71, -1.916], [-3.832, 9.033, -1.916], [-1.278, 5.42, -1.916], [-3.832, 5.42, -1.916], [-6.387, 9.033, -1.916], [-1.278, 1.807, -1.916], [-3.832, 8.13, -0.639], [-1.278, 4.517, -0.639], [-3.832, 4.517, -0.639], [-6.387, 8.13, -0.639], [1.278, 4.517, -0.639], [-5.11, 7.227, -0.639], [-2.555, 3.613, -0.639], [-2.555, 7.227, -0.639], [-7.665, 7.227, -0.639], [0.0, 3.613, -0.639], [-5.11, 6.323, 0.639], [-2.555, 2.71, 0.639], [-2.555, 6.323, 0.639], [-5.11, 9.936, 0.639], [0.0, 2.71, 0.639], [-3.832, 9.033, 0.639], [-1.278, 5.42, 0.639], [-3.832, 5.42, 0.639], [-6.387, 9.033, 0.639], [-1.278, 1.807, 0.639], [-3.832, 8.13, 1.916], [-1.278, 4.517, 1.916], [-3.832, 4.517, 1.916], [-6.387, 8.13, 1.916], [1.278, 4.517, 1.916], [-5.11, 7.227, 1.916], [-2.555, 3.613, 1.916], [-2.555, 7.227, 1.916], [-7.665, 7.227, 1.916], [0.0, 3.613, 1.916], [-5.11, 6.323, 3.194], [-2.555, 2.71, 3.194], [-2.555, 6.323, 3.194], [-5.11, 9.936, 3.194], [0.0, 2.71, 3.194], [-3.832, 9.033, 3.194], [-1.278, 5.42, 3.194], [-3.832, 5.42, 3.194], [-6.387, 9.033, 3.194], [-1.278, 1.807, 3.194], [-1.271, 4.513, 4.458], [-2.551, 3.617, 4.446], [-3.83, 4.52, 4.458], [-2.558, 7.237, 4.456], [-3.833, 8.145, 4.472], [0.013, 3.612, 4.458], [1.283, 4.521, 4.475], [-6.389, 8.129, 4.476], [0.0, -0.005, 4.478], [-5.107, 7.233, 4.475], [-1.282, 5.418, 5.709], [-2.548, 6.328, 5.723], [-2.561, 2.701, 5.727], [-3.832, 5.437, 5.72], [-0.002, 2.702, 5.749], [-1.274, 1.799, 5.742], [-5.105, 6.334, 5.763], [-5.112, 9.939, 5.773], [-3.831, 9.051, 5.751], [1.284, 1.801, 5.755], [-2.568, 3.621, 6.948], [-1.289, 4.506, 6.979], [-3.835, 4.53, 6.987], [-2.56, 7.249, 6.976], [-0.012, 3.6, 6.986], [-3.822, 8.154, 7.021], [1.262, 4.494, 7.034], [-6.396, 8.123, 7.048], [-5.098, 7.251, 7.045], [2.552, 3.592, 7.064], [-1.302, 5.435, 8.233], [-2.54, 6.335, 8.244], [-3.824, 5.46, 8.262], [-2.568, 2.663, 8.275], [-1.291, 1.775, 8.324], [-0.033, 2.663, 8.324], [-3.799, 9.064, 8.335], [-5.078, 6.352, 8.354], [-5.114, 9.911, 8.367], [-6.382, 9.004, 8.364], [-2.564, 3.777, 9.225], [-0.073, 3.756, 9.317], [-2.516, 7.29, 9.482], [-1.347, 4.48, 9.494], [-3.765, 4.51, 9.507], [-3.748, 8.172, 9.566], [1.192, 4.423, 9.57], [-6.391, 8.087, 9.602], [2.533, 3.586, 9.674], [-5.022, 7.331, 9.66], [-5.136, 10.19, 11.176], [-4.772, 6.849, 11.28], [-2.765, 5.619, 11.34], [-0.398, 2.31, 11.777], [-3.466, 8.821, 11.729], [-6.374, 8.346, 11.793], [0.82, 4.206, 11.853], [-4.278, 4.173, 11.901], [-0.929, 5.141, 11.909], [-2.935, 6.051, 13.594], [-0.41, 2.206, 13.879], [-4.124, 4.3, 13.898], [-1.135, 5.036, 13.922], [-4.709, 7.159, 13.901], [-3.467, 9.002, 13.836], [-6.414, 8.302, 13.901], [0.837, 4.028, 13.904], [-2.32, 3.235, 14.012], [-3.336, 8.949, 15.95], [-6.465, 8.341, 15.987], [-1.131, 5.082, 16.048], [-0.59, 2.18, 16.097], [-4.162, 4.308, 16.092], [-5.123, 10.091, 16.167], [-4.654, 7.188, 16.056], [0.735, 3.942, 16.056], [-2.42, 3.288, 16.176], [-0.989, 4.996, 18.14], [-4.157, 4.321, 18.28], [-6.425, 8.292, 18.229], [-3.408, 9.013, 18.155], [0.733, 3.946, 18.226], [-2.83, 6.095, 18.218], [-2.283, 3.203, 18.254], [-4.625, 7.153, 18.347], [-5.224, 10.129, 18.367]]}, "structure_relaxed_in_r2scan": {"lattice_angstrom": [[2.555, 3.613, 0.0], [-7.665, 7.227, 0.0], [2.924, -3.264, 34.513]], "species": ["N", "N", "N", "Nb", "N", "Nb", "Nb", "Nb", "N", "N", "Nb", "Nb", "N", "Nb", "N", "N", "Nb", "N", "B", "N", "N", "N", "N", "N", "B", "B", "B", "B", "N", "B", "N", "N", "B", "N", "B", "B", "B", "N", "B", "N", "N", "N", "N", "N", "B", "B", "B", "B", "N", "B", "B", "N", "N", "B", "B", "N", "B", "N", "B", "N", "B", "N", "N", "N", "N", "B", "B", "B", "N", "N", "N", "N", "N", "B", "B", "B", "B", "B", "N", "N", "N", "N", "N", "B", "B", "B", "B", "B", "N", "N", "N", "N", "N", "B", "B", "B", "B", "B", "N", "N", "N", "N", "N", "B", "B", "B", "B", "B", "N", "N", "N", "N", "N", "B", "B", "B", "B", "B", "N", "N", "N", "N", "N", "B", "B", "B", "B", "B", "N", "B", "N", "B", "N", "B", "N", "N", "B", "B", "B", "N", "N", "B", "N", "B", "N", "N", "B", "B", "B", "N", "N", "B", "B", "N", "N", "N", "B", "B", "B", "N", "B", "N", "B", "N", "B", "N", "N", "B", "B", "B", "B", "N", "N", "N", "N", "N", "B", "B", "N", "N", "Nb", "N", "Nb", "Nb", "Nb", "N", "N", "N", "Nb", "Nb", "Nb", "Nb", "N", "N", "N", "N", "Nb", "Nb", "N", "N", "N", "N", "N", "Nb", "Nb", "Nb", "Nb", "N", "N", "N", "N", "N", "Nb", "Nb"], "cartesian_positions_angstrom": [[-4.032, 8.402, -14.166], [-7.194, 7.627, -14.009], [0.114, 3.316, -14.01], [-5.248, 6.55, -14.074], [-0.308, 6.229, -14.006], [-2.169, 7.455, -14.103], [-5.892, 9.387, -14.004], [-1.593, 4.414, -14.096], [-3.35, 5.564, -14.042], [-5.264, 6.568, -11.99], [-7.056, 7.311, -11.952], [-0.307, 6.288, -11.998], [-5.911, 9.299, -11.884], [0.061, 3.304, -11.925], [-2.04, 7.431, -11.955], [-1.692, 4.557, -11.803], [-3.43, 5.871, -11.966], [-1.207, 1.355, -11.237], [-1.259, 1.854, -9.727], [0.046, 2.713, -9.63], [-2.617, 2.645, -9.608], [-5.034, 9.935, -9.565], [-5.104, 6.251, -9.439], [-2.615, 6.212, -9.522], [1.328, 2.015, -9.425], [-1.317, 5.548, -9.361], [-3.809, 9.213, -9.29], [-3.871, 5.539, -9.27], [1.29, 4.511, -8.371], [0.017, 3.618, -8.372], [-6.369, 8.159, -8.332], [-1.292, 4.468, -8.339], [-2.573, 3.574, -8.353], [-3.841, 8.111, -8.289], [0.014, 0.048, -8.332], [-5.111, 7.25, -8.294], [-2.586, 7.213, -8.31], [-3.856, 4.448, -8.284], [-1.27, 1.797, -7.07], [0.002, 2.715, -7.046], [-2.557, 2.684, -7.041], [-5.1, 9.954, -7.014], [-5.116, 6.327, -6.978], [-2.569, 6.307, -7.006], [1.28, 1.836, -7.013], [-1.284, 5.407, -7.011], [-3.834, 9.047, -6.97], [-3.844, 5.411, -6.974], [1.278, 4.519, -5.762], [0.002, 3.612, -5.764], [-0.001, 0.012, -5.747], [-6.384, 8.138, -5.749], [-3.834, 8.127, -5.726], [-2.553, 3.596, -5.757], [-5.113, 7.23, -5.724], [-1.282, 4.506, -5.756], [-2.559, 7.218, -5.732], [-3.834, 4.5, -5.736], [-1.275, 1.807, -4.476], [-0.001, 2.714, -4.479], [1.276, 1.814, -4.469], [-5.109, 9.941, -4.469], [-2.552, 2.707, -4.478], [-2.553, 6.316, -4.466], [-5.107, 6.323, -4.458], [-1.272, 5.415, -4.468], [-3.831, 5.417, -4.458], [-3.831, 9.04, -4.455], [-3.832, 8.13, -3.194], [-1.278, 4.517, -3.194], [-3.832, 4.517, -3.194], [-6.387, 8.13, -3.194], [1.278, 4.517, -3.194], [-5.11, 7.227, -3.194], [-2.555, 3.613, -3.194], [-2.555, 7.227, -3.194], [-7.665, 7.227, -3.194], [0.0, 3.613, -3.194], [-5.11, 6.323, -1.916], [-2.555, 2.71, -1.916], [-2.555, 6.323, -1.916], [-5.11, 9.936, -1.916], [0.0, 2.71, -1.916], [-3.832, 9.033, -1.916], [-1.278, 5.42, -1.916], [-3.832, 5.42, -1.916], [-6.387, 9.033, -1.916], [-1.278, 1.807, -1.916], [-3.832, 8.13, -0.639], [-1.278, 4.517, -0.639], [-3.832, 4.517, -0.639], [-6.387, 8.13, -0.639], [1.278, 4.517, -0.639], [-5.11, 7.227, -0.639], [-2.555, 3.613, -0.639], [-2.555, 7.227, -0.639], [-7.665, 7.227, -0.639], [0.0, 3.613, -0.639], [-5.11, 6.323, 0.639], [-2.555, 2.71, 0.639], [-2.555, 6.323, 0.639], [-5.11, 9.936, 0.639], [0.0, 2.71, 0.639], [-3.832, 9.033, 0.639], [-1.278, 5.42, 0.639], [-3.832, 5.42, 0.639], [-6.387, 9.033, 0.639], [-1.278, 1.807, 0.639], [-3.832, 8.13, 1.916], [-1.278, 4.517, 1.916], [-3.832, 4.517, 1.916], [-6.387, 8.13, 1.916], [1.278, 4.517, 1.916], [-5.11, 7.227, 1.916], [-2.555, 3.613, 1.916], [-2.555, 7.227, 1.916], [-7.665, 7.227, 1.916], [0.0, 3.613, 1.916], [-5.11, 6.323, 3.194], [-2.555, 2.71, 3.194], [-2.555, 6.323, 3.194], [-5.11, 9.936, 3.194], [0.0, 2.71, 3.194], [-3.832, 9.033, 3.194], [-1.278, 5.42, 3.194], [-3.832, 5.42, 3.194], [-6.387, 9.033, 3.194], [-1.278, 1.807, 3.194], [-1.271, 4.517, 4.46], [-2.553, 3.622, 4.454], [-3.829, 4.525, 4.46], [-2.554, 7.239, 4.46], [-3.829, 8.141, 4.469], [0.003, 3.608, 4.472], [1.278, 4.512, 4.474], [-6.387, 8.127, 4.474], [0.002, -0.003, 4.484], [-5.104, 7.233, 4.482], [-1.277, 5.426, 5.724], [-2.544, 6.339, 5.722], [-2.55, 2.709, 5.726], [-3.828, 5.443, 5.733], [0.001, 2.695, 5.753], [-1.275, 1.793, 5.753], [-5.102, 6.341, 5.76], [-5.112, 9.94, 5.767], [-3.827, 9.051, 5.76], [1.286, 1.795, 5.769], [-2.555, 3.627, 6.962], [-1.279, 4.52, 6.993], [-3.816, 4.534, 6.984], [-2.553, 7.264, 6.992], [-0.01, 3.602, 7.001], [-3.82, 8.164, 7.022], [1.264, 4.499, 7.039], [-6.396, 8.135, 7.059], [-5.096, 7.259, 7.064], [2.557, 3.6, 7.074], [-1.31, 5.451, 8.262], [-2.534, 6.353, 8.239], [-3.814, 5.472, 8.276], [-2.569, 2.675, 8.283], [-1.305, 1.776, 8.345], [-0.04, 2.667, 8.34], [-3.795, 9.08, 8.354], [-5.069, 6.353, 8.343], [-5.114, 9.93, 8.372], [-6.377, 9.017, 8.389], [-2.57, 3.778, 9.247], [-0.073, 3.754, 9.343], [-2.529, 7.283, 9.516], [-1.349, 4.484, 9.506], [-3.759, 4.517, 9.498], [-3.747, 8.187, 9.557], [1.184, 4.433, 9.594], [-6.396, 8.111, 9.624], [2.538, 3.613, 9.673], [-5.015, 7.353, 9.665], [-5.133, 10.22, 11.19], [-4.768, 6.887, 11.21], [-2.736, 5.641, 11.316], [-0.382, 2.412, 11.742], [-3.438, 8.874, 11.756], [-6.368, 8.392, 11.809], [0.809, 4.268, 11.861], [-4.248, 4.248, 11.902], [-0.881, 5.23, 11.943], [-2.952, 6.146, 13.659], [-0.396, 2.286, 13.87], [-4.146, 4.367, 13.952], [-1.162, 5.185, 13.963], [-4.69, 7.222, 13.974], [-3.493, 9.091, 13.788], [-6.401, 8.375, 13.899], [0.786, 4.118, 13.934], [-2.26, 3.329, 14.028], [-3.311, 8.986, 15.926], [-6.463, 8.416, 15.991], [-1.083, 5.164, 16.06], [-0.585, 2.284, 16.08], [-4.138, 4.382, 16.163], [-5.078, 10.183, 16.177], [-4.644, 7.286, 16.092], [0.808, 4.052, 16.119], [-2.419, 3.408, 16.168], [-0.977, 5.065, 18.176], [-4.19, 4.398, 18.382], [-6.404, 8.416, 18.21], [-3.4, 9.11, 18.165], [0.752, 4.072, 18.245], [-2.809, 6.175, 18.315], [-2.324, 3.301, 18.281], [-4.604, 7.271, 18.405], [-5.154, 10.308, 18.368]]}}], "run_times": ["structure search with the learned potential PET-MAD, 7 runs (149 to 264 atoms): 938 to 1,370 s each on 16 vCPUs (AMD EPYC, Intel Xeon).", "r²SCAN relaxation in our DFT code, 3 runs (214 to 264 atoms): 769 to 2,828 s each on 16 vCPUs (Intel Xeon).", "r²SCAN single point in our DFT code (264 atoms): 1,130 s on 16 vCPUs (Intel Xeon).", "r²SCAN single point in our DFT code, 2 runs (214 to 240 atoms): 281 to 423 s each on 16 vCPUs (Intel Xeon)."]}